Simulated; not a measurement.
{"material": "NiSi₂ on H-terminated diamond(110)", "family": "contacts to diamond", "design": {"semiconductor": "diamond", "face": "(110)", "contact": "NiSi2", "termination": "H"}, "name": "NiSi₂ on H-terminated diamond(110)", "semiconductor": "diamond", "semiconductor_face": "(110)", "contact": "NiSi2", "contact_structure": "fluorite type", "contact_space_group": "Fm-3m", "spin": "none, so any magnetic order is left out", "terminating_element": "H", "segregated_element": null, "method": "Periodic cells of alternating semiconductor and contact, each with two interfaces and its own orientation of the contact, which takes the strain. The learned potential PET-MAD chose each cell's endings and arrangement. Our DFT code then relaxed all but the semiconductor's middle in r²SCAN (PAW, 480 eV). A barrier joins r²SCAN's Fermi level to the bulk's HSE06 band edges through the electrostatic potential in that middle, with spin–orbit coupling in the valence edge. It and the interface energy are means of the cell's two interfaces. The interface energy is against the bulk semiconductor and the strained contact, whose strain energy is the learned potential's, at the chemical potentials given, which are in the middle of any range that is left free, and against the pure element for any added atoms. That with no reservoir has each cell at the potentials that favour it least, of those that the two crystals allow. A relaxation has settled once its forces are under 0.12 eV/Å and the next step promises under 0.03 eV, or once they are under 0.35 eV/Å and two steps have gained under 0.03 eV.", "check_against_measurements": {"summary": "This method failed its comparison with measurements on such contacts. Against published hole barriers of 38 contacts on bare or terminated diamond, it was 0.62 eV off (root mean square), and 0.31 eV too high on average. The difference between two contacts or terminations was 0.66 eV off, which ties with the 0.67 eV of predicting none. Compounds and interface energies are unchecked. That comparison came before terminated faces were made to keep their order, and a rerun of most of those cases was no better. The calculated gap is 5.30 eV, against a measured 5.47 (as quoted by Baumann and Nemanich, Journal of Applied Physics 83, 2072, 1998). So these values are this method's, and aren't known to be a real contact's.", "properties": {}}, "notes": ["every interface is clean and at 0 K; the search lets the outer 3 to 4 Å of each crystal mix, which for a reactive metal can take up most or all of the contact, as that may be only 11 Å thick", "the search is short and can miss the lowest arrangement, and the barriers have no image lowering or band bending", "the k-mesh is shifted to leave out the zone's centre, so states at a band's very edge aren't sampled; a negative barrier means that the Fermi level lies in the band, and its size is rough", "VASP supplied the band edges' small steps from the k-mesh to the true extrema, and the spin–orbit shift", "each face has one terminating atom for each of its outer atoms, and the search favoured arrangements that keep that layer on it under the contact"], "caution": "Some of these results are doubtful; see the notes after them.", "electron_barrier_eV": 4.9, "hole_barrier_eV": 0.39, "hse06_band_gap_eV": 5.3, "interface_energy_J_per_m2": 0.36, "interface_energy_with_no_reservoir_J_per_m2": 0.39, "values_are": "means over the cells", "cells_without_a_result": 0, "barrier_standard_error_eV": 0.07, "barrier_standard_error_is": "from the 0.14 eV by which such a contact's cells usually scatter", "chemical_potentials_against_the_elements_eV": {"C": 0.0, "Ni": -0.53, "Si": -0.26}, "cells": [{"contact_face": "(311)", "contact_strains_percent": [-0.3, -6.5], "area_angstrom2": 44.8, "formula": "C130H20Ni16Si32", "electron_barrier_eV": 4.96, "hole_barrier_eV": 0.34, "interface_energy_J_per_m2": 0.35, "rough_electron_barriers_at_the_semiconductors_upper_and_lower_faces_from_the_field_in_its_middle_eV": [4.87, 5.05], "k_mesh": [4, 4, 1], "largest_force_eV_per_angstrom": 0.115, "relaxation_settled": true, "thickest_mixed_layer_angstrom": 0.0, "contact_atoms": 48, "contact_atoms_over_3.6_angstrom_from_the_semiconductors": 48, "structure_from_the_learned_potential": {"lattice_angstrom": [[-5.035, 3.561, 0.0], [-2.518, -7.121, 0.0], [0.777, -3.793, 34.842]], "species": ["Si", "Si", "Ni", "Ni", "Si", "Si", "Si", "Si", "Ni", "Ni", "Si", "Si", "H", "H", "H", "H", "H", "H", "H", "H", "H", "H", "C", "C", "C", "C", "C", "C", "C", "C", "C", "C", "C", "C", "C", "C", "C", "C", "C", "C", "C", "C", "C", "C", "C", "C", "C", "C", "C", "C", "C", "C", "C", "C", "C", "C", "C", "C", "C", "C", "C", "C", "C", "C", "C", "C", "C", "C", "C", "C", "C", "C", "C", "C", "C", "C", "C", "C", "C", "C", "C", "C", "C", "C", "C", "C", "C", "C", "C", "C", "C", "C", "C", "C", "C", "C", "C", "C", "C", "C", "C", "C", "C", "C", "C", "C", "C", "C", "C", "C", "C", "C", "C", "C", "C", "C", "C", "C", "C", "C", "C", "C", "C", "C", "C", "C", "C", "C", "C", "C", "C", "C", "C", "C", "C", "C", "C", "C", "C", "C", "C", "C", "C", "C", "C", "C", "C", "C", "C", "C", "C", "C", "H", "H", "H", "H", "H", "H", "H", "H", "H", "H", "Si", "Si", "Ni", "Ni", "Si", "Si", "Si", "Si", "Ni", "Ni", "Si", "Si", "Si", "Si", "Ni", "Ni", "Si", "Si", "Si", "Si", "Ni", "Ni", "Si", "Si", "Si", "Si", "Ni", "Ni", "Si", "Si", "Si", "Si", "Ni", "Ni", "Si", "Si"], "cartesian_positions_angstrom": [[-4.426, -2.471, -12.988], [-3.168, 1.089, -12.987], [-6.562, -1.82, -12.752], [-5.304, 1.74, -12.75], [-3.619, -4.742, -12.101], [-2.36, -1.182, -12.097], [-7.552, -3.457, -11.191], [-6.292, 0.102, -11.178], [-3.422, -2.808, -11.013], [-2.164, 0.756, -11.014], [-5.542, -2.153, -10.654], [-4.284, 1.41, -10.648], [-5.036, 3.234, -7.812], [-1.264, -2.361, -7.813], [-5.034, -3.877, -7.812], [-5.042, -0.32, -7.813], [-3.774, -5.915, -7.815], [-3.771, 1.195, -7.801], [-3.778, -2.352, -7.811], [-2.517, -3.874, -7.809], [-6.292, -2.365, -7.801], [-2.521, -0.305, -7.806], [-5.036, 2.642, -6.892], [-3.778, -5.326, -6.893], [-3.775, 1.792, -6.888], [-5.036, -4.473, -6.896], [-1.262, -1.764, -6.896], [-3.779, -1.763, -6.892], [-2.52, -4.472, -6.893], [-5.038, -0.913, -6.894], [-6.297, -1.765, -6.888], [-2.52, -0.91, -6.896], [-7.555, -3.563, -5.669], [-3.78, -2.674, -5.665], [-5.039, -3.562, -5.669], [-2.518, 0.001, -5.666], [-2.521, -3.559, -5.666], [-6.297, -2.677, -5.662], [-3.776, -6.236, -5.664], [-1.261, -2.674, -5.667], [-3.778, 0.886, -5.66], [-5.038, -0.001, -5.665], [-3.773, -1.784, -4.407], [-5.029, -4.45, -4.406], [-2.517, -0.889, -4.406], [-1.257, -1.781, -4.408], [-3.773, -5.345, -4.407], [-6.295, -1.782, -4.408], [-3.772, 1.781, -4.405], [-5.033, 2.671, -4.408], [-2.517, -4.45, -4.406], [-5.034, -0.894, -4.405], [-2.518, 0.0, -3.147], [-3.777, -2.67, -3.147], [-5.036, -3.561, -3.147], [-3.777, 0.89, -3.147], [0.0, 0.0, -3.147], [-1.259, -2.67, -3.147], [-2.518, -3.561, -3.147], [-1.259, 0.89, -3.147], [-5.036, 0.0, -3.147], [-6.294, -2.67, -3.147], [-3.777, -5.341, -1.888], [-2.518, -0.89, -1.888], [-3.777, -1.78, -1.888], [-5.036, -4.451, -1.888], [-6.294, -1.78, -1.888], [-5.036, 2.67, -1.888], [-1.259, -1.78, -1.888], [-2.518, -4.451, -1.888], [-3.777, 1.78, -1.888], [-5.036, -0.89, -1.888], [-2.518, -3.561, -0.629], [-1.259, 0.89, -0.629], [-2.518, 0.0, -0.629], [-3.777, -2.67, -0.629], [-5.036, 0.0, -0.629], [-6.294, -2.67, -0.629], [0.0, 0.0, -0.629], [-1.259, -2.67, -0.629], [-5.036, -3.561, -0.629], [-3.777, 0.89, -0.629], [-1.259, -1.78, 0.629], [-2.518, -4.451, 0.629], [-3.777, -5.341, 0.629], [-2.518, -0.89, 0.629], [-3.777, 1.78, 0.629], [-5.036, -0.89, 0.629], [-6.294, -1.78, 0.629], [-5.036, 2.67, 0.629], [-3.777, -1.78, 0.629], [-5.036, -4.451, 0.629], [0.0, 0.0, 1.888], [-1.259, -2.67, 1.888], [-2.518, -3.561, 1.888], [-1.259, 0.89, 1.888], [-5.036, -3.561, 1.888], [-3.777, 0.89, 1.888], [-5.036, 0.0, 1.888], [-6.294, -2.67, 1.888], [-2.518, 0.0, 1.888], [-3.777, -2.67, 1.888], [-6.294, -1.78, 3.147], [-5.036, 2.67, 3.147], [-1.259, -1.78, 3.147], [-2.518, -4.451, 3.147], [-3.777, -1.78, 3.147], [-5.036, -4.451, 3.147], [-3.777, 1.78, 3.147], [-5.036, -0.89, 3.147], [-3.777, -5.341, 3.147], [-2.518, -0.89, 3.147], [-2.515, -7.12, 4.404], [-2.514, 0.002, 4.404], [-2.521, -3.558, 4.404], [-1.262, -2.67, 4.404], [-5.037, 0.004, 4.402], [-6.292, -2.67, 4.405], [-5.036, -3.563, 4.405], [-1.255, 0.891, 4.405], [-3.78, -2.668, 4.406], [-3.775, 0.889, 4.403], [-2.516, -0.889, 5.66], [-5.035, -0.881, 5.662], [-1.258, -1.786, 5.665], [-3.777, 1.777, 5.661], [-5.036, -4.45, 5.663], [-5.036, 2.672, 5.661], [-6.292, -1.78, 5.662], [-2.517, -4.446, 5.662], [-3.775, -5.341, 5.662], [-3.778, -1.781, 5.667], [-3.774, 0.889, 6.921], [-5.035, -3.56, 6.922], [-2.515, 0.006, 6.916], [-5.034, 0.006, 6.924], [-2.518, -3.558, 6.925], [-6.291, -2.672, 6.92], [-1.26, -2.676, 6.925], [-3.777, -2.674, 6.927], [-2.512, -7.117, 6.92], [-1.253, 0.886, 6.919], [-5.033, -4.469, 8.148], [-3.775, 1.801, 8.148], [-5.036, -0.912, 8.146], [-2.515, -4.47, 8.153], [-2.516, -0.907, 8.142], [-3.774, -1.761, 8.156], [-6.293, -1.766, 8.153], [-5.034, 2.653, 8.147], [-1.258, -1.762, 8.15], [-3.775, -5.323, 8.15], [-5.031, -3.871, 9.061], [-3.77, 1.207, 9.066], [-6.289, -2.366, 9.067], [-5.035, -0.314, 9.059], [-2.521, -0.313, 9.06], [-2.509, -3.871, 9.068], [-3.77, -2.36, 9.071], [-5.028, 3.253, 9.062], [-1.263, -2.36, 9.066], [-3.777, -5.914, 9.071], [-4.602, -4.012, 11.904], [-3.341, -0.448, 11.91], [-6.721, -3.357, 12.271], [-5.462, 0.206, 12.27], [-2.592, -2.704, 12.425], [-1.333, 0.856, 12.442], [-6.528, -1.42, 13.354], [-5.268, 2.14, 13.356], [-3.583, -4.341, 14.004], [-2.324, -0.783, 14.007], [-5.719, -3.69, 14.244], [-4.461, -0.13, 14.244], [-3.423, -2.397, 15.146], [-2.163, 1.164, 15.145], [-4.281, 1.805, 15.538], [-5.541, -1.755, 15.538], [-2.6, -4.657, 15.997], [-1.34, -1.097, 15.998], [-6.64, -3.371, 16.754], [-5.382, 0.189, 16.754], [-2.438, -2.715, 17.262], [-3.697, -6.276, 17.261], [-3.299, 1.495, 17.612], [-4.558, -2.066, 17.612], [-2.291, -0.768, 18.485], [-3.55, -4.329, 18.485], [-5.67, -3.678, 18.837], [-4.411, -0.118, 18.838], [-1.467, -3.023, 19.344], [-2.726, -6.583, 19.344], [-5.509, -1.738, 20.099], [-4.25, 1.823, 20.098], [-1.308, -1.076, 20.562], [-2.566, -4.637, 20.563], [-4.686, -3.998, 20.951], [-3.428, -0.438, 20.951]]}, "structure_relaxed_in_r2scan": {"lattice_angstrom": [[-5.035, 3.561, 0.0], [-2.518, -7.121, 0.0], [0.615, -3.739, 34.903]], "species": ["Si", "Si", "Ni", "Ni", "Si", "Si", "Si", "Si", "Ni", "Ni", "Si", "Si", "H", "H", "H", "H", "H", "H", "H", "H", "H", "H", "C", "C", "C", "C", "C", "C", "C", "C", "C", "C", "C", "C", "C", "C", "C", "C", "C", "C", "C", "C", "C", "C", "C", "C", "C", "C", "C", "C", "C", "C", "C", "C", "C", "C", "C", "C", "C", "C", "C", "C", "C", "C", "C", "C", "C", "C", "C", "C", "C", "C", "C", "C", "C", "C", "C", "C", "C", "C", "C", "C", "C", "C", "C", "C", "C", "C", "C", "C", "C", "C", "C", "C", "C", "C", "C", "C", "C", "C", "C", "C", "C", "C", "C", "C", "C", "C", "C", "C", "C", "C", "C", "C", "C", "C", "C", "C", "C", "C", "C", "C", "C", "C", "C", "C", "C", "C", "C", "C", "C", "C", "C", "C", "C", "C", "C", "C", "C", "C", "C", "C", "C", "C", "C", "C", "C", "C", "C", "C", "C", "C", "H", "H", "H", "H", "H", "H", "H", "H", "H", "H", "Si", "Si", "Ni", "Ni", "Si", "Si", "Si", "Si", "Ni", "Ni", "Si", "Si", "Si", "Si", "Ni", "Ni", "Si", "Si", "Si", "Si", "Ni", "Ni", "Si", "Si", "Si", "Si", "Ni", "Ni", "Si", "Si", "Si", "Si", "Ni", "Ni", "Si", "Si"], "cartesian_positions_angstrom": [[-4.404, -2.478, -12.995], [-3.146, 1.082, -12.996], [-6.572, -1.838, -12.774], [-5.313, 1.722, -12.774], [-3.608, -4.742, -12.012], [-2.349, -1.182, -12.013], [-7.582, -3.443, -11.196], [-6.323, 0.118, -11.194], [-3.464, -2.787, -10.98], [-2.204, 0.773, -10.981], [-5.586, -2.133, -10.634], [-4.327, 1.428, -10.634], [-5.032, 3.241, -7.815], [-1.256, -2.357, -7.815], [-5.04, -3.882, -7.816], [-5.036, -0.319, -7.817], [-3.777, -5.913, -7.817], [-3.776, 1.199, -7.808], [-3.78, -2.351, -7.818], [-2.514, -3.877, -7.814], [-6.293, -2.359, -7.81], [-2.52, -0.315, -7.815], [-5.033, 2.649, -6.898], [-3.775, -5.324, -6.898], [-3.776, 1.795, -6.894], [-5.035, -4.473, -6.898], [-1.258, -1.763, -6.898], [-3.776, -1.762, -6.898], [-2.516, -4.47, -6.897], [-5.035, -0.91, -6.899], [-6.294, -1.764, -6.894], [-2.516, -0.91, -6.899], [-7.551, -3.56, -5.669], [-3.775, -2.672, -5.666], [-5.032, -3.558, -5.669], [-2.514, 0.002, -5.669], [-2.518, -3.557, -5.668], [-6.292, -2.675, -5.665], [-3.773, -6.234, -5.666], [-1.257, -2.674, -5.668], [-3.774, 0.885, -5.664], [-5.035, 0.002, -5.667], [-3.776, -1.781, -4.405], [-5.035, -4.449, -4.406], [-2.516, -0.89, -4.406], [-1.257, -1.781, -4.406], [-3.778, -5.341, -4.406], [-6.294, -1.781, -4.405], [-3.777, 1.78, -4.405], [-5.034, 2.672, -4.406], [-2.517, -4.45, -4.406], [-5.034, -0.89, -4.406], [-2.518, 0.0, -3.147], [-3.777, -2.67, -3.147], [-5.036, -3.561, -3.147], [-3.777, 0.89, -3.147], [0.0, 0.0, -3.147], [-1.259, -2.67, -3.147], [-2.518, -3.561, -3.147], [-1.259, 0.89, -3.147], [-5.036, 0.0, -3.147], [-6.294, -2.67, -3.147], [-3.777, -5.341, -1.888], [-2.518, -0.89, -1.888], [-3.777, -1.78, -1.888], [-5.036, -4.451, -1.888], [-6.294, -1.78, -1.888], [-5.036, 2.67, -1.888], [-1.259, -1.78, -1.888], [-2.518, -4.451, -1.888], [-3.777, 1.78, -1.888], [-5.036, -0.89, -1.888], [-2.518, -3.561, -0.629], [-1.259, 0.89, -0.629], [-2.518, 0.0, -0.629], [-3.777, -2.67, -0.629], [-5.036, 0.0, -0.629], [-6.294, -2.67, -0.629], [0.0, 0.0, -0.629], [-1.259, -2.67, -0.629], [-5.036, -3.561, -0.629], [-3.777, 0.89, -0.629], [-1.259, -1.78, 0.629], [-2.518, -4.451, 0.629], [-3.777, -5.341, 0.629], [-2.518, -0.89, 0.629], [-3.777, 1.78, 0.629], [-5.036, -0.89, 0.629], [-6.294, -1.78, 0.629], [-5.036, 2.67, 0.629], [-3.777, -1.78, 0.629], [-5.036, -4.451, 0.629], [0.0, 0.0, 1.888], [-1.259, -2.67, 1.888], [-2.518, -3.561, 1.888], [-1.259, 0.89, 1.888], [-5.036, -3.561, 1.888], [-3.777, 0.89, 1.888], [-5.036, 0.0, 1.888], [-6.294, -2.67, 1.888], [-2.518, 0.0, 1.888], [-3.777, -2.67, 1.888], [-6.294, -1.78, 3.147], [-5.036, 2.67, 3.147], [-1.259, -1.78, 3.147], [-2.518, -4.451, 3.147], [-3.777, -1.78, 3.147], [-5.036, -4.451, 3.147], [-3.777, 1.78, 3.147], [-5.036, -0.89, 3.147], [-3.777, -5.341, 3.147], [-2.518, -0.89, 3.147], [-2.516, -7.122, 4.406], [-2.515, -0.001, 4.406], [-2.517, -3.562, 4.407], [-1.257, -2.67, 4.406], [-5.034, 0.001, 4.405], [-6.291, -2.67, 4.406], [-5.035, -3.562, 4.406], [-1.255, 0.89, 4.405], [-3.774, -2.67, 4.406], [-3.772, 0.889, 4.405], [-2.516, -0.889, 5.664], [-5.034, -0.887, 5.664], [-1.258, -1.781, 5.665], [-3.775, 1.778, 5.663], [-5.033, -4.45, 5.664], [-5.032, 2.671, 5.665], [-6.293, -1.781, 5.665], [-2.515, -4.449, 5.667], [-3.775, -5.343, 5.664], [-3.777, -1.781, 5.666], [-3.772, 0.887, 6.926], [-5.034, -3.557, 6.925], [-2.515, 0.005, 6.924], [-5.032, 0.004, 6.926], [-2.516, -3.557, 6.928], [-6.291, -2.672, 6.927], [-1.256, -2.675, 6.926], [-3.774, -2.674, 6.927], [-2.515, -7.117, 6.926], [-1.255, 0.887, 6.926], [-5.032, -4.467, 8.153], [-3.772, 1.8, 8.156], [-5.032, -0.909, 8.156], [-2.516, -4.47, 8.158], [-2.514, -0.907, 8.152], [-3.772, -1.761, 8.157], [-6.291, -1.762, 8.16], [-5.032, 2.652, 8.156], [-1.256, -1.76, 8.155], [-3.776, -5.322, 8.155], [-5.035, -3.869, 9.066], [-3.77, 1.207, 9.074], [-6.291, -2.354, 9.078], [-5.03, -0.318, 9.074], [-2.514, -0.31, 9.067], [-2.516, -3.874, 9.073], [-3.772, -2.354, 9.074], [-5.032, 3.246, 9.074], [-1.258, -2.351, 9.074], [-3.778, -5.915, 9.072], [-4.489, -4.053, 11.87], [-3.23, -0.492, 11.867], [-6.611, -3.397, 12.214], [-5.352, 0.163, 12.212], [-2.493, -2.743, 12.425], [-1.234, 0.817, 12.426], [-6.463, -1.443, 13.248], [-5.204, 2.116, 13.248], [-3.497, -4.348, 14.007], [-2.238, -0.788, 14.006], [-5.664, -3.709, 14.227], [-4.405, -0.148, 14.226], [-3.378, -2.39, 15.144], [-2.119, 1.17, 15.144], [-4.272, 1.826, 15.48], [-5.531, -1.735, 15.48], [-2.607, -4.666, 16.044], [-1.348, -1.105, 16.043], [-6.638, -3.35, 16.706], [-5.379, 0.211, 16.706], [-2.451, -2.719, 17.31], [-3.71, -6.28, 17.309], [-3.329, 1.503, 17.599], [-4.588, -2.058, 17.599], [-2.335, -0.751, 18.534], [-3.594, -4.312, 18.534], [-5.731, -3.65, 18.825], [-4.472, -0.09, 18.825], [-1.545, -3.018, 19.43], [-2.804, -6.579, 19.43], [-5.579, -1.702, 20.089], [-4.321, 1.859, 20.089], [-1.397, -1.072, 20.656], [-2.656, -4.633, 20.656], [-4.81, -3.977, 20.992], [-3.551, -0.416, 20.992]]}}, {"contact_face": "(100)", "contact_strains_percent": [-0.8, -6.5], "area_angstrom2": 53.8, "formula": "C156H24Ni16Si32", "electron_barrier_eV": 4.92, "hole_barrier_eV": 0.38, "interface_energy_J_per_m2": 0.5, "rough_electron_barriers_at_the_semiconductors_upper_and_lower_faces_from_the_field_in_its_middle_eV": [4.84, 5.0], "k_mesh": [6, 4, 1], "largest_force_eV_per_angstrom": 0.24, "relaxation_settled": true, "thickest_mixed_layer_angstrom": 0.0, "contact_atoms": 48, "contact_atoms_over_3.6_angstrom_from_the_semiconductors": 44, "structure_from_the_learned_potential": {"lattice_angstrom": [[5.035, 0.0, 0.0], [0.0, 10.682, 0.0], [-1.602, -0.613, 31.629]], "species": ["Ni", "Ni", "Ni", "Ni", "Si", "Si", "Si", "Si", "Si", "Si", "Si", "Si", "Ni", "Ni", "H", "H", "H", "H", "H", "H", "H", "H", "H", "H", "H", "H", "C", "C", "C", "C", "C", "C", "C", "C", "C", "C", "C", "C", "C", "C", "C", "C", "C", "C", "C", "C", "C", "C", "C", "C", "C", "C", "C", "C", "C", "C", "C", "C", "C", "C", "C", "C", "C", "C", "C", "C", "C", "C", "C", "C", "C", "C", "C", "C", "C", "C", "C", "C", "C", "C", "C", "C", "C", "C", "C", "C", "C", "C", "C", "C", "C", "C", "C", "C", "C", "C", "C", "C", "C", "C", "C", "C", "C", "C", "C", "C", "C", "C", "C", "C", "C", "C", "C", "C", "C", "C", "C", "C", "C", "C", "C", "C", "C", "C", "C", "C", "C", "C", "C", "C", "C", "C", "C", "C", "C", "C", "C", "C", "C", "C", "C", "C", "C", "C", "C", "C", "C", "C", "C", "C", "C", "C", "C", "C", "C", "C", "C", "C", "C", "C", "C", "C", "C", "C", "C", "C", "C", "C", "C", "C", "C", "C", "C", "C", "C", "C", "C", "C", "C", "C", "C", "C", "H", "H", "H", "H", "H", "H", "H", "H", "H", "H", "H", "H", "Ni", "Ni", "Si", "Si", "Si", "Si", "Si", "Si", "Si", "Si", "Ni", "Ni", "Ni", "Ni", "Si", "Si", "Si", "Si", "Si", "Si", "Si", "Si", "Ni", "Ni", "Ni", "Ni", "Si", "Si", "Si", "Si", "Si", "Si", "Si", "Si"], "cartesian_positions_angstrom": [[1.394, 8.764, -12.464], [1.39, 3.423, -12.456], [3.911, 0.754, -12.448], [3.911, 6.094, -12.443], [2.596, 4.825, -10.941], [0.185, 10.157, -10.944], [0.188, 7.369, -10.942], [2.6, 10.163, -10.945], [0.184, 2.02, -10.939], [0.188, 4.827, -10.936], [2.595, 7.366, -10.944], [2.598, 2.022, -10.939], [3.905, 8.756, -9.83], [3.912, 3.433, -9.828], [3.777, 8.326, -7.831], [-0.006, 3.248, -7.816], [-0.001, 6.807, -7.811], [1.255, 1.208, -7.822], [2.513, 6.806, -7.811], [3.78, 4.766, -7.814], [1.26, 4.761, -7.808], [2.504, 10.379, -7.802], [3.766, 1.202, -7.81], [1.253, 8.336, -7.813], [2.525, 3.247, -7.813], [0.003, 10.384, -7.798], [2.514, 6.212, -6.893], [-0.002, 6.213, -6.893], [1.254, 1.797, -6.9], [1.256, 5.357, -6.892], [3.772, 8.933, -6.89], [2.51, 9.78, -6.889], [-0.004, 9.78, -6.887], [3.77, 1.794, -6.89], [-0.008, 2.648, -6.887], [3.774, 5.361, -6.889], [1.253, 8.924, -6.89], [2.514, 2.65, -6.89], [2.515, 7.127, -5.666], [-0.002, 7.126, -5.667], [3.775, 8.006, -5.668], [1.256, 4.445, -5.665], [-0.004, 3.565, -5.662], [3.774, 4.446, -5.665], [1.256, 8.008, -5.663], [2.514, 0.006, -5.657], [2.516, 3.565, -5.664], [1.254, 0.888, -5.663], [-0.004, 0.005, -5.655], [3.773, 0.886, -5.658], [3.774, 8.902, -4.404], [1.257, 5.34, -4.405], [2.516, 6.232, -4.407], [5.033, 2.671, -4.402], [-0.001, 6.234, -4.407], [1.255, 1.78, -4.402], [3.776, 5.342, -4.406], [3.775, 1.781, -4.402], [1.258, 8.902, -4.406], [2.517, 9.791, -4.401], [2.515, 2.67, -4.405], [-0.002, 9.789, -4.401], [0.0, 7.121, -3.147], [3.777, 4.451, -3.147], [0.0, 0.0, -3.147], [3.777, 8.011, -3.147], [0.0, 3.561, -3.147], [3.777, 0.89, -3.147], [2.518, 7.121, -3.147], [1.259, 4.451, -3.147], [2.518, 0.0, -3.147], [1.259, 8.011, -3.147], [2.518, 3.561, -3.147], [1.259, 0.89, -3.147], [1.259, 8.902, -1.888], [0.0, 6.231, -1.888], [1.259, 1.78, -1.888], [0.0, 9.792, -1.888], [1.259, 5.341, -1.888], [0.0, 2.67, -1.888], [3.777, 8.902, -1.888], [2.518, 6.231, -1.888], [3.777, 1.78, -1.888], [2.518, 9.792, -1.888], [3.777, 5.341, -1.888], [2.518, 2.67, -1.888], [2.518, 0.0, -0.629], [1.259, 8.011, -0.629], [2.518, 3.561, -0.629], [1.259, 0.89, -0.629], [2.518, 7.121, -0.629], [1.259, 4.451, -0.629], [0.0, 0.0, -0.629], [3.777, 8.011, -0.629], [0.0, 3.561, -0.629], [3.777, 0.89, -0.629], [0.0, 7.121, -0.629], [3.777, 4.451, -0.629], [3.777, 1.78, 0.629], [2.518, 9.792, 0.629], [3.777, 5.341, 0.629], [2.518, 2.67, 0.629], [3.777, 8.902, 0.629], [2.518, 6.231, 0.629], [1.259, 1.78, 0.629], [0.0, 9.792, 0.629], [1.259, 5.341, 0.629], [0.0, 2.67, 0.629], [1.259, 8.902, 0.629], [0.0, 6.231, 0.629], [0.0, 3.561, 1.888], [3.777, 0.89, 1.888], [0.0, 7.121, 1.888], [3.777, 4.451, 1.888], [0.0, 0.0, 1.888], [3.777, 8.011, 1.888], [2.518, 3.561, 1.888], [1.259, 0.89, 1.888], [2.518, 7.121, 1.888], [1.259, 4.451, 1.888], [2.518, 0.0, 1.888], [1.259, 8.011, 1.888], [1.259, 5.341, 3.147], [0.0, 2.67, 3.147], [1.259, 8.902, 3.147], [0.0, 6.231, 3.147], [1.259, 1.78, 3.147], [0.0, 9.792, 3.147], [3.777, 5.341, 3.147], [2.518, 2.67, 3.147], [3.777, 8.902, 3.147], [2.518, 6.231, 3.147], [3.777, 1.78, 3.147], [2.518, 9.792, 3.147], [2.518, 7.12, 4.405], [3.78, 4.452, 4.406], [1.258, 0.891, 4.402], [1.261, 4.45, 4.406], [2.518, 0.002, 4.403], [3.777, 0.892, 4.406], [3.776, 8.012, 4.407], [1.26, 8.011, 4.404], [5.035, 7.121, 4.407], [2.522, 3.561, 4.406], [-0.0, 0.001, 4.403], [0.001, 3.561, 4.405], [3.778, 5.34, 5.666], [1.262, 5.339, 5.667], [2.52, 6.235, 5.666], [3.778, 8.903, 5.665], [1.259, 8.903, 5.664], [3.78, 1.78, 5.666], [2.519, 9.795, 5.663], [1.259, 1.779, 5.662], [5.037, 6.233, 5.669], [2.52, 2.672, 5.668], [5.035, 9.796, 5.662], [0.002, 2.673, 5.663], [0.003, 7.126, 6.928], [3.781, 8.008, 6.924], [3.779, 0.887, 6.924], [0.002, 0.005, 6.922], [2.52, 0.007, 6.922], [1.261, 0.887, 6.921], [1.261, 8.008, 6.926], [1.261, 4.449, 6.93], [3.781, 4.447, 6.927], [2.521, 7.128, 6.926], [5.039, 3.566, 6.924], [2.52, 3.569, 6.933], [1.265, 8.927, 8.149], [2.523, 6.211, 8.149], [2.519, 2.644, 8.153], [0.004, 6.214, 8.153], [2.522, 9.778, 8.148], [3.779, 8.926, 8.146], [1.259, 1.801, 8.147], [3.782, 1.801, 8.151], [1.263, 5.362, 8.157], [0.002, 2.657, 8.157], [3.782, 5.36, 8.157], [0.004, 9.775, 8.155], [5.037, 6.805, 9.072], [1.261, 4.771, 9.077], [1.254, 1.204, 9.062], [3.792, 1.2, 9.064], [2.529, 6.802, 9.077], [2.524, 10.377, 9.064], [0.007, 10.363, 9.078], [3.772, 8.325, 9.066], [3.782, 4.77, 9.078], [0.002, 3.25, 9.077], [2.519, 3.248, 9.094], [1.261, 8.327, 9.08], [2.302, 2.824, 11.084], [2.296, 8.144, 11.082], [0.985, 6.74, 12.184], [0.987, 1.41, 12.192], [3.614, 9.551, 12.195], [3.611, 1.415, 12.196], [0.994, 9.558, 12.197], [3.615, 4.21, 12.199], [0.988, 4.214, 12.2], [3.614, 6.756, 12.199], [2.306, 5.484, 13.699], [2.307, 0.142, 13.702], [4.828, 8.153, 13.712], [4.824, 2.812, 13.717], [1.051, 1.48, 15.045], [1.051, 9.485, 15.044], [3.565, 9.485, 15.043], [3.565, 6.821, 15.043], [1.051, 6.821, 15.045], [1.05, 4.145, 15.044], [3.563, 4.145, 15.045], [3.563, 1.48, 15.046], [2.306, 2.813, 16.443], [4.825, 0.142, 16.442], [2.309, 8.153, 16.441], [4.825, 5.482, 16.442], [3.565, 1.479, 17.839], [3.565, 9.485, 17.839], [1.052, 9.486, 17.838], [1.054, 6.818, 17.838], [3.565, 6.818, 17.839], [3.565, 4.143, 17.84], [1.05, 4.144, 17.842], [1.051, 1.479, 17.84]]}, "structure_relaxed_in_r2scan": {"lattice_angstrom": [[5.035, 0.0, 0.0], [0.0, 10.682, 0.0], [-1.611, -0.603, 31.692]], "species": ["Ni", "Ni", "Ni", "Ni", "Si", "Si", "Si", "Si", "Si", "Si", "Si", "Si", "Ni", "Ni", "H", "H", "H", "H", "H", "H", "H", "H", "H", "H", "H", "H", "C", "C", "C", "C", "C", "C", "C", "C", "C", "C", "C", "C", "C", "C", "C", "C", "C", "C", "C", "C", "C", "C", "C", "C", "C", "C", "C", "C", "C", "C", "C", "C", "C", "C", "C", "C", "C", "C", "C", "C", "C", "C", "C", "C", "C", "C", "C", "C", "C", "C", "C", "C", "C", "C", "C", "C", "C", "C", "C", "C", "C", "C", "C", "C", "C", "C", "C", "C", "C", "C", "C", "C", "C", "C", "C", "C", "C", "C", "C", "C", "C", "C", "C", "C", "C", "C", "C", "C", "C", "C", "C", "C", "C", "C", "C", "C", "C", "C", "C", "C", "C", "C", "C", "C", "C", "C", "C", "C", "C", "C", "C", "C", "C", "C", "C", "C", "C", "C", "C", "C", "C", "C", "C", "C", "C", "C", "C", "C", "C", "C", "C", "C", "C", "C", "C", "C", "C", "C", "C", "C", "C", "C", "C", "C", "C", "C", "C", "C", "C", "C", "C", "C", "C", "C", "C", "C", "H", "H", "H", "H", "H", "H", "H", "H", "H", "H", "H", "H", "Ni", "Ni", "Si", "Si", "Si", "Si", "Si", "Si", "Si", "Si", "Ni", "Ni", "Ni", "Ni", "Si", "Si", "Si", "Si", "Si", "Si", "Si", "Si", "Ni", "Ni", "Ni", "Ni", "Si", "Si", "Si", "Si", "Si", "Si", "Si", "Si"], "cartesian_positions_angstrom": [[1.395, 8.76, -12.509], [1.396, 3.419, -12.506], [3.913, 0.747, -12.488], [3.913, 6.091, -12.488], [2.595, 4.822, -10.964], [0.193, 10.156, -10.964], [0.195, 7.361, -10.965], [2.593, 10.161, -10.963], [0.198, 2.013, -10.962], [0.2, 4.826, -10.963], [2.591, 7.358, -10.966], [2.596, 2.016, -10.962], [3.908, 8.753, -9.896], [3.917, 3.424, -9.902], [3.776, 8.329, -7.83], [0.006, 3.237, -7.822], [0.004, 6.8, -7.82], [1.263, 1.207, -7.817], [2.519, 6.797, -7.822], [3.774, 4.78, -7.82], [1.258, 4.77, -7.817], [2.516, 10.375, -7.81], [3.778, 1.203, -7.812], [1.259, 8.338, -7.815], [2.512, 3.237, -7.824], [0.008, 10.372, -7.811], [2.519, 6.213, -6.9], [0.003, 6.215, -6.898], [1.263, 1.799, -6.899], [1.261, 5.36, -6.898], [3.781, 8.932, -6.896], [2.52, 9.782, -6.894], [0.008, 9.78, -6.894], [3.779, 1.797, -6.896], [0.005, 2.649, -6.892], [3.779, 5.364, -6.893], [1.264, 8.926, -6.894], [2.52, 2.652, -6.895], [2.522, 7.123, -5.667], [0.002, 7.124, -5.666], [3.779, 8.009, -5.671], [1.261, 4.447, -5.668], [0.002, 3.566, -5.668], [3.778, 4.448, -5.667], [1.262, 8.008, -5.668], [2.518, 0.007, -5.662], [2.519, 3.565, -5.667], [1.261, 0.892, -5.663], [0.004, 0.006, -5.662], [3.779, 0.889, -5.663], [3.778, 8.901, -4.406], [1.261, 5.34, -4.408], [2.52, 6.23, -4.405], [5.038, 2.673, -4.406], [0.002, 6.23, -4.405], [1.26, 1.784, -4.403], [3.778, 5.34, -4.405], [3.779, 1.782, -4.403], [1.261, 8.901, -4.404], [2.52, 9.792, -4.406], [2.519, 2.673, -4.406], [0.0, 9.792, -4.405], [0.0, 7.121, -3.147], [3.777, 4.451, -3.147], [0.0, 0.0, -3.147], [3.777, 8.011, -3.147], [0.0, 3.561, -3.147], [3.777, 0.89, -3.147], [2.518, 7.121, -3.147], [1.259, 4.451, -3.147], [2.518, 0.0, -3.147], [1.259, 8.011, -3.147], [2.518, 3.561, -3.147], [1.259, 0.89, -3.147], [1.259, 8.902, -1.888], [0.0, 6.231, -1.888], [1.259, 1.78, -1.888], [0.0, 9.792, -1.888], [1.259, 5.341, -1.888], [0.0, 2.67, -1.888], [3.777, 8.902, -1.888], [2.518, 6.231, -1.888], [3.777, 1.78, -1.888], [2.518, 9.792, -1.888], [3.777, 5.341, -1.888], [2.518, 2.67, -1.888], [2.518, 0.0, -0.629], [1.259, 8.011, -0.629], [2.518, 3.561, -0.629], [1.259, 0.89, -0.629], [2.518, 7.121, -0.629], [1.259, 4.451, -0.629], [0.0, 0.0, -0.629], [3.777, 8.011, -0.629], [0.0, 3.561, -0.629], [3.777, 0.89, -0.629], [0.0, 7.121, -0.629], [3.777, 4.451, -0.629], [3.777, 1.78, 0.629], [2.518, 9.792, 0.629], [3.777, 5.341, 0.629], [2.518, 2.67, 0.629], [3.777, 8.902, 0.629], [2.518, 6.231, 0.629], [1.259, 1.78, 0.629], [0.0, 9.792, 0.629], [1.259, 5.341, 0.629], [0.0, 2.67, 0.629], [1.259, 8.902, 0.629], [0.0, 6.231, 0.629], [0.0, 3.561, 1.888], [3.777, 0.89, 1.888], [0.0, 7.121, 1.888], [3.777, 4.451, 1.888], [0.0, 0.0, 1.888], [3.777, 8.011, 1.888], [2.518, 3.561, 1.888], [1.259, 0.89, 1.888], [2.518, 7.121, 1.888], [1.259, 4.451, 1.888], [2.518, 0.0, 1.888], [1.259, 8.011, 1.888], [1.259, 5.341, 3.147], [0.0, 2.67, 3.147], [1.259, 8.902, 3.147], [0.0, 6.231, 3.147], [1.259, 1.78, 3.147], [0.0, 9.792, 3.147], [3.777, 5.341, 3.147], [2.518, 2.67, 3.147], [3.777, 8.902, 3.147], [2.518, 6.231, 3.147], [3.777, 1.78, 3.147], [2.518, 9.792, 3.147], [2.52, 7.12, 4.407], [3.775, 4.45, 4.405], [1.26, 0.891, 4.406], [1.261, 4.451, 4.408], [2.519, -0.001, 4.406], [3.779, 0.888, 4.402], [3.779, 8.012, 4.406], [1.262, 8.012, 4.407], [5.038, 7.123, 4.404], [2.517, 3.557, 4.409], [0.003, -0.002, 4.405], [0.0, 3.561, 4.404], [3.777, 5.338, 5.664], [1.261, 5.342, 5.664], [2.52, 6.232, 5.665], [3.778, 8.901, 5.665], [1.261, 8.9, 5.665], [3.776, 1.778, 5.66], [2.518, 9.792, 5.663], [1.259, 1.78, 5.663], [5.036, 6.232, 5.664], [2.517, 2.668, 5.666], [5.038, 9.792, 5.663], [-0.0, 2.672, 5.664], [0.0, 7.128, 6.924], [3.776, 8.008, 6.925], [3.777, 0.886, 6.921], [0.0, 0.006, 6.922], [2.519, 0.004, 6.921], [1.259, 0.886, 6.92], [1.261, 8.008, 6.926], [1.258, 4.447, 6.924], [3.777, 4.447, 6.927], [2.518, 7.124, 6.926], [5.034, 3.564, 6.926], [2.518, 3.564, 6.928], [1.261, 8.926, 8.15], [2.518, 6.211, 8.153], [2.518, 2.638, 8.153], [0.0, 6.216, 8.154], [2.519, 9.78, 8.155], [3.777, 8.924, 8.15], [1.254, 1.79, 8.152], [3.779, 1.789, 8.155], [1.259, 5.362, 8.154], [-0.002, 2.647, 8.149], [3.778, 5.36, 8.154], [0.0, 9.775, 8.152], [5.036, 6.808, 9.071], [1.258, 4.775, 9.075], [1.255, 1.192, 9.065], [3.774, 1.194, 9.068], [2.513, 6.797, 9.079], [2.516, 10.376, 9.071], [-0.0, 10.371, 9.068], [3.78, 8.339, 9.078], [3.781, 4.771, 9.074], [-0.002, 3.233, 9.071], [2.521, 3.244, 9.085], [1.263, 8.339, 9.083], [2.307, 2.824, 11.132], [2.293, 8.152, 11.137], [0.977, 6.749, 12.198], [0.986, 1.42, 12.198], [3.618, 9.558, 12.198], [3.622, 1.416, 12.199], [0.979, 9.565, 12.198], [3.624, 4.219, 12.202], [0.984, 4.216, 12.2], [3.618, 6.757, 12.202], [2.302, 5.485, 13.722], [2.302, 0.147, 13.722], [4.82, 8.157, 13.74], [4.821, 2.816, 13.743], [1.05, 1.49, 15.073], [1.049, 9.483, 15.071], [3.554, 9.483, 15.07], [3.555, 6.831, 15.071], [1.048, 6.831, 15.071], [1.05, 4.141, 15.073], [3.555, 4.141, 15.072], [3.555, 1.49, 15.072], [2.302, 2.816, 16.464], [4.819, 0.145, 16.462], [2.302, 8.156, 16.46], [4.82, 5.486, 16.462], [3.555, 1.489, 17.854], [3.554, 9.482, 17.851], [1.049, 9.482, 17.851], [1.049, 6.831, 17.852], [3.554, 6.831, 17.851], [3.555, 4.142, 17.854], [1.049, 4.142, 17.853], [1.049, 1.489, 17.853]]}}, {"contact_face": "(100)", "contact_strains_percent": [-0.8, -6.5], "area_angstrom2": 53.8, "formula": "C156H24Ni18Si32", "electron_barrier_eV": 4.86, "hole_barrier_eV": 0.43, "interface_energy_J_per_m2": 0.52, "k_mesh": [4, 4, 1], "largest_force_eV_per_angstrom": 0.251, "relaxation_settled": true, "thickest_mixed_layer_angstrom": 0.0, "contact_atoms": 50, "contact_atoms_over_3.6_angstrom_from_the_semiconductors": 44, "structure_from_the_learned_potential": {"lattice_angstrom": [[0.0, 7.121, 0.0], [-7.553, 0.0, 0.0], [-0.061, -3.535, 31.811]], "species": ["Ni", "Ni", "Ni", "Ni", "Si", "Si", "Si", "Si", "Si", "Si", "Si", "Si", "Ni", "Ni", "Ni", "H", "H", "H", "H", "H", "H", "H", "H", "H", "H", "H", "H", "C", "C", "C", "C", "C", "C", "C", "C", "C", "C", "C", "C", "C", "C", "C", "C", "C", "C", "C", "C", "C", "C", "C", "C", "C", "C", "C", "C", "C", "C", "C", "C", "C", "C", "C", "C", "C", "C", "C", "C", "C", "C", "C", "C", "C", "C", "C", "C", "C", "C", "C", "C", "C", "C", "C", "C", "C", "C", "C", "C", "C", "C", "C", "C", "C", "C", "C", "C", "C", "C", "C", "C", "C", "C", "C", "C", "C", "C", "C", "C", "C", "C", "C", "C", "C", "C", "C", "C", "C", "C", "C", "C", "C", "C", "C", "C", "C", "C", "C", "C", "C", "C", "C", "C", "C", "C", "C", "C", "C", "C", "C", "C", "C", "C", "C", "C", "C", "C", "C", "C", "C", "C", "C", "C", "C", "C", "C", "C", "C", "C", "C", "C", "C", "C", "C", "C", "C", "C", "C", "C", "C", "C", "C", "C", "C", "C", "C", "C", "C", "C", "C", "C", "C", "C", "C", "C", "H", "H", "H", "H", "H", "H", "H", "H", "H", "H", "H", "H", "Ni", "Ni", "Ni", "Si", "Si", "Si", "Si", "Si", "Si", "Si", "Si", "Ni", "Ni", "Ni", "Ni", "Si", "Si", "Si", "Si", "Si", "Si", "Si", "Si", "Ni", "Ni", "Ni", "Ni", "Si", "Si", "Si", "Si", "Si", "Si", "Si", "Si"], "cartesian_positions_angstrom": [[-3.103, 5.723, -12.53], [-6.904, 2.192, -12.528], [-6.902, 5.724, -12.531], [-3.103, 2.191, -12.529], [-5.003, 5.723, -11.17], [-5.003, 2.18, -11.166], [-1.226, 5.647, -11.046], [-1.228, 2.27, -11.035], [-3.101, 0.397, -11.016], [-6.908, 0.397, -11.017], [-3.017, 3.957, -10.901], [-6.992, 3.959, -10.901], [-5.004, 3.954, -9.871], [-5.005, 0.389, -9.872], [-1.228, 0.393, -9.851], [-5.034, 6.812, -7.821], [-5.028, 3.243, -7.829], [-1.251, 1.218, -7.826], [-1.268, 4.773, -7.816], [-3.775, 4.769, -7.818], [-7.546, 3.242, -7.811], [-6.303, 4.774, -7.815], [-6.289, 1.207, -7.808], [-7.554, 6.801, -7.82], [-2.524, 6.802, -7.816], [-2.514, 3.249, -7.817], [-3.751, 1.21, -7.823], [-1.26, 5.36, -6.894], [-7.546, 2.653, -6.892], [-6.302, 5.363, -6.89], [-2.514, 2.656, -6.899], [-3.778, 5.361, -6.894], [-6.289, 1.805, -6.888], [-5.039, 6.206, -6.886], [-3.771, 1.803, -6.898], [-7.558, 6.21, -6.894], [-2.519, 6.206, -6.893], [-5.031, 2.651, -6.887], [-1.252, 1.815, -6.888], [-5.034, 0.008, -5.663], [-5.031, 3.568, -5.664], [-1.262, 0.888, -5.672], [-6.29, 0.888, -5.664], [-2.52, 0.006, -5.669], [0.006, 3.569, -5.664], [-2.516, 3.567, -5.663], [-3.771, 4.448, -5.665], [-1.257, 4.444, -5.667], [-7.553, 0.01, -5.669], [-3.778, 0.891, -5.667], [-6.288, 4.448, -5.664], [-2.515, 6.233, -4.407], [-5.041, 2.672, -4.403], [-7.554, 2.67, -4.406], [-6.29, 5.34, -4.406], [-6.296, 1.779, -4.401], [-2.521, 2.671, -4.408], [-1.263, 1.782, -4.405], [-5.036, 6.231, -4.401], [-3.775, 5.344, -4.403], [0.006, 6.232, -4.404], [-3.781, 1.782, -4.404], [-1.256, 5.342, -4.407], [0.0, 0.0, -3.147], [-1.259, 4.451, -3.147], [0.0, 3.561, -3.147], [-1.259, 0.89, -3.147], [-5.036, 0.0, -3.147], [-6.294, 4.451, -3.147], [-5.036, 3.561, -3.147], [-6.294, 0.89, -3.147], [-2.518, 0.0, -3.147], [-3.777, 4.451, -3.147], [-2.518, 3.561, -3.147], [-3.777, 0.89, -3.147], [-6.294, 1.78, -1.888], [0.0, 6.231, -1.888], [-6.294, 5.341, -1.888], [0.0, 2.67, -1.888], [-3.777, 1.78, -1.888], [-5.036, 6.231, -1.888], [-3.777, 5.341, -1.888], [-5.036, 2.67, -1.888], [-1.259, 1.78, -1.888], [-2.518, 6.231, -1.888], [-1.259, 5.341, -1.888], [-2.518, 2.67, -1.888], [-5.036, 3.561, -0.629], [-6.294, 0.89, -0.629], [-5.036, 0.0, -0.629], [-6.294, 4.451, -0.629], [-2.518, 3.561, -0.629], [-3.777, 0.89, -0.629], [-2.518, 0.0, -0.629], [-3.777, 4.451, -0.629], [0.0, 3.561, -0.629], [-1.259, 0.89, -0.629], [0.0, 0.0, -0.629], [-1.259, 4.451, -0.629], [-3.777, 5.341, 0.629], [-5.036, 2.67, 0.629], [-3.777, 1.78, 0.629], [-5.036, 6.231, 0.629], [-1.259, 5.341, 0.629], [-2.518, 2.67, 0.629], [-1.259, 1.78, 0.629], [-2.518, 6.231, 0.629], [-6.294, 5.341, 0.629], [-7.553, 2.67, 0.629], [-6.294, 1.78, 0.629], [-7.553, 6.231, 0.629], [-2.518, 0.0, 1.888], [-3.777, 4.451, 1.888], [-2.518, 3.561, 1.888], [-3.777, 0.89, 1.888], [0.0, 0.0, 1.888], [-1.259, 4.451, 1.888], [0.0, 3.561, 1.888], [-1.259, 0.89, 1.888], [-5.036, 0.0, 1.888], [-6.294, 4.451, 1.888], [-5.036, 3.561, 1.888], [-6.294, 0.89, 1.888], [-1.259, 1.78, 3.147], [-2.518, 6.231, 3.147], [-1.259, 5.341, 3.147], [-2.518, 2.67, 3.147], [-6.294, 1.78, 3.147], [-7.553, 6.231, 3.147], [-6.294, 5.341, 3.147], [-7.553, 2.67, 3.147], [-3.777, 1.78, 3.147], [-5.036, 6.231, 3.147], [-3.777, 5.341, 3.147], [-5.036, 2.67, 3.147], [-3.772, 0.886, 4.399], [-6.291, 0.886, 4.401], [-2.512, 3.564, 4.408], [-3.774, 4.449, 4.406], [-2.514, -0.001, 4.4], [-0.001, 0.003, 4.404], [-5.032, -0.001, 4.4], [-5.033, 3.565, 4.402], [-1.26, 0.89, 4.401], [-6.293, 4.448, 4.402], [0.006, 3.56, 4.402], [-1.25, 4.447, 4.403], [-3.777, 1.779, 5.655], [-6.292, 1.78, 5.66], [-2.518, 2.667, 5.665], [-5.036, 6.238, 5.664], [-1.258, 1.78, 5.66], [-0.004, 6.231, 5.664], [-6.292, 5.343, 5.66], [-2.52, 6.231, 5.66], [-5.034, 2.671, 5.659], [-3.782, 5.342, 5.664], [-1.262, 5.337, 5.665], [-7.553, 2.671, 5.66], [-3.773, 0.889, 6.919], [-2.518, 0.006, 6.922], [-7.549, 0.009, 6.924], [-3.776, 4.447, 6.924], [-1.258, 0.883, 6.92], [-6.291, 0.888, 6.922], [-5.037, 3.566, 6.922], [-6.293, 4.447, 6.921], [-2.52, 3.56, 6.927], [-1.266, 4.442, 6.929], [-5.031, 0.013, 6.924], [-7.554, 3.568, 6.922], [-5.034, 2.646, 8.143], [-5.032, 6.214, 8.145], [-1.256, 5.37, 8.143], [-3.775, 1.796, 8.15], [-6.298, 1.802, 8.148], [-3.77, 5.364, 8.152], [-2.517, 2.645, 8.15], [-0.003, 2.651, 8.147], [-2.513, 6.221, 8.153], [-1.259, 1.796, 8.149], [-6.294, 5.361, 8.147], [-7.551, 6.215, 8.148], [-3.775, 1.192, 9.066], [-1.27, 1.2, 9.066], [-3.772, 4.776, 9.079], [-7.549, 3.228, 9.081], [-6.291, 1.211, 9.073], [-2.526, 6.813, 9.071], [-7.563, 6.806, 9.065], [-2.515, 3.246, 9.07], [-6.298, 4.751, 9.062], [-5.029, 3.241, 9.081], [-5.036, 6.805, 9.085], [-1.254, 4.773, 9.081], [-1.29, 3.986, 11.112], [-5.068, 3.986, 11.134], [-5.066, 0.43, 11.13], [-7.058, 0.428, 12.155], [-3.077, 0.429, 12.158], [-3.163, 3.988, 12.276], [-6.97, 3.99, 12.278], [-1.288, 5.862, 12.298], [-1.29, 2.117, 12.305], [-5.065, 5.776, 12.425], [-5.065, 2.196, 12.43], [-3.164, 5.783, 13.788], [-6.964, 2.192, 13.791], [-3.167, 2.193, 13.792], [-6.962, 5.784, 13.79], [-5.063, 5.771, 15.083], [-1.286, 5.769, 15.089], [-5.064, 2.202, 15.086], [-1.287, 2.204, 15.09], [-3.173, 0.426, 15.204], [-6.954, 0.426, 15.205], [-3.17, 3.988, 15.177], [-6.958, 3.988, 15.177], [-1.286, 3.986, 16.536], [-5.063, 3.986, 16.535], [-1.286, 0.424, 16.537], [-5.062, 0.424, 16.538], [-3.169, 3.984, 17.892], [-6.957, 3.985, 17.892], [-3.172, 0.423, 17.869], [-6.954, 0.423, 17.868], [-1.288, 5.766, 17.982], [-5.065, 5.769, 17.988], [-1.288, 2.203, 17.981], [-5.064, 2.201, 17.986]]}, "structure_relaxed_in_r2scan": {"lattice_angstrom": [[0.0, 7.121, 0.0], [-7.553, 0.0, 0.0], [-0.06, -3.528, 31.85]], "species": ["Ni", "Ni", "Ni", "Ni", "Si", "Si", "Si", "Si", "Si", "Si", "Si", "Si", "Ni", "Ni", "Ni", "H", "H", "H", "H", "H", "H", "H", "H", "H", "H", "H", "H", "C", "C", "C", "C", "C", "C", "C", "C", "C", "C", "C", "C", "C", "C", "C", "C", "C", "C", "C", "C", "C", "C", "C", "C", "C", "C", "C", "C", "C", "C", "C", "C", "C", "C", "C", "C", "C", "C", "C", "C", "C", "C", "C", "C", "C", "C", "C", "C", "C", "C", "C", "C", "C", "C", "C", "C", "C", "C", "C", "C", "C", "C", "C", "C", "C", "C", "C", "C", "C", "C", "C", "C", "C", "C", "C", "C", "C", "C", "C", "C", "C", "C", "C", "C", "C", "C", "C", "C", "C", "C", "C", "C", "C", "C", "C", "C", "C", "C", "C", "C", "C", "C", "C", "C", "C", "C", "C", "C", "C", "C", "C", "C", "C", "C", "C", "C", "C", "C", "C", "C", "C", "C", "C", "C", "C", "C", "C", "C", "C", "C", "C", "C", "C", "C", "C", "C", "C", "C", "C", "C", "C", "C", "C", "C", "C", "C", "C", "C", "C", "C", "C", "C", "C", "C", "C", "C", "H", "H", "H", "H", "H", "H", "H", "H", "H", "H", "H", "H", "Ni", "Ni", "Ni", "Si", "Si", "Si", "Si", "Si", "Si", "Si", "Si", "Ni", "Ni", "Ni", "Ni", "Si", "Si", "Si", "Si", "Si", "Si", "Si", "Si", "Ni", "Ni", "Ni", "Ni", "Si", "Si", "Si", "Si", "Si", "Si", "Si", "Si"], "cartesian_positions_angstrom": [[-3.11, 5.717, -12.562], [-6.906, 2.185, -12.566], [-6.905, 5.717, -12.562], [-3.109, 2.185, -12.566], [-5.007, 5.724, -11.128], [-5.008, 2.171, -11.142], [-1.231, 5.614, -11.008], [-1.231, 2.295, -11.012], [-3.116, 0.391, -11.054], [-6.898, 0.391, -11.054], [-3.059, 3.95, -10.971], [-6.957, 3.95, -10.97], [-5.008, 3.938, -9.868], [-5.007, 0.394, -9.855], [-1.231, 0.397, -9.898], [-5.036, 6.794, -7.823], [-5.038, 3.238, -7.829], [-1.264, 1.219, -7.828], [-1.259, 4.769, -7.822], [-3.773, 4.775, -7.82], [-7.556, 3.244, -7.824], [-6.299, 4.776, -7.828], [-6.297, 1.219, -7.821], [-7.548, 6.796, -7.827], [-2.517, 6.795, -7.826], [-2.529, 3.246, -7.825], [-3.776, 1.21, -7.821], [-1.258, 5.353, -6.9], [-7.559, 2.658, -6.903], [-6.299, 5.358, -6.899], [-2.526, 2.66, -6.903], [-3.774, 5.363, -6.894], [-6.298, 1.807, -6.895], [-5.038, 6.203, -6.885], [-3.779, 1.802, -6.896], [-7.556, 6.213, -6.898], [-2.514, 6.212, -6.897], [-5.036, 2.65, -6.89], [-1.267, 1.808, -6.893], [-5.04, 0.002, -5.666], [-5.037, 3.568, -5.669], [-1.266, 0.888, -5.67], [-6.301, 0.887, -5.671], [-2.522, -0.001, -5.668], [-0.001, 3.567, -5.671], [-2.516, 3.563, -5.666], [-3.776, 4.447, -5.667], [-1.259, 4.45, -5.665], [-7.561, 0.002, -5.668], [-3.778, 0.888, -5.669], [-6.296, 4.45, -5.665], [-2.518, 6.231, -4.404], [-5.038, 2.67, -4.408], [-7.554, 2.675, -4.41], [-6.296, 5.343, -4.404], [-6.298, 1.779, -4.408], [-2.518, 2.669, -4.405], [-1.257, 1.781, -4.405], [-5.033, 6.228, -4.404], [-3.775, 5.339, -4.406], [-0.001, 6.234, -4.405], [-3.78, 1.78, -4.405], [-1.258, 5.341, -4.405], [0.0, 0.0, -3.147], [-1.259, 4.451, -3.147], [0.0, 3.561, -3.147], [-1.259, 0.89, -3.147], [-5.036, 0.0, -3.147], [-6.294, 4.451, -3.147], [-5.036, 3.561, -3.147], [-6.294, 0.89, -3.147], [-2.518, 0.0, -3.147], [-3.777, 4.451, -3.147], [-2.518, 3.561, -3.147], [-3.777, 0.89, -3.147], [-6.294, 1.78, -1.888], [0.0, 6.231, -1.888], [-6.294, 5.341, -1.888], [0.0, 2.67, -1.888], [-3.777, 1.78, -1.888], [-5.036, 6.231, -1.888], [-3.777, 5.341, -1.888], [-5.036, 2.67, -1.888], [-1.259, 1.78, -1.888], [-2.518, 6.231, -1.888], [-1.259, 5.341, -1.888], [-2.518, 2.67, -1.888], [-5.036, 3.561, -0.629], [-6.294, 0.89, -0.629], [-5.036, 0.0, -0.629], [-6.294, 4.451, -0.629], [-2.518, 3.561, -0.629], [-3.777, 0.89, -0.629], [-2.518, 0.0, -0.629], [-3.777, 4.451, -0.629], [0.0, 3.561, -0.629], [-1.259, 0.89, -0.629], [0.0, 0.0, -0.629], [-1.259, 4.451, -0.629], [-3.777, 5.341, 0.629], [-5.036, 2.67, 0.629], [-3.777, 1.78, 0.629], [-5.036, 6.231, 0.629], [-1.259, 5.341, 0.629], [-2.518, 2.67, 0.629], [-1.259, 1.78, 0.629], [-2.518, 6.231, 0.629], [-6.294, 5.341, 0.629], [-7.553, 2.67, 0.629], [-6.294, 1.78, 0.629], [-7.553, 6.231, 0.629], [-2.518, 0.0, 1.888], [-3.777, 4.451, 1.888], [-2.518, 3.561, 1.888], [-3.777, 0.89, 1.888], [0.0, 0.0, 1.888], [-1.259, 4.451, 1.888], [0.0, 3.561, 1.888], [-1.259, 0.89, 1.888], [-5.036, 0.0, 1.888], [-6.294, 4.451, 1.888], [-5.036, 3.561, 1.888], [-6.294, 0.89, 1.888], [-1.259, 1.78, 3.147], [-2.518, 6.231, 3.147], [-1.259, 5.341, 3.147], [-2.518, 2.67, 3.147], [-6.294, 1.78, 3.147], [-7.553, 6.231, 3.147], [-6.294, 5.341, 3.147], [-7.553, 2.67, 3.147], [-3.777, 1.78, 3.147], [-5.036, 6.231, 3.147], [-3.777, 5.341, 3.147], [-5.036, 2.67, 3.147], [-3.776, 0.891, 4.41], [-6.294, 0.893, 4.407], [-2.521, 3.563, 4.403], [-3.782, 4.452, 4.404], [-2.516, 0.002, 4.406], [0.002, 0.0, 4.406], [-5.036, 0.002, 4.408], [-5.04, 3.559, 4.408], [-1.255, 0.891, 4.406], [-6.297, 4.454, 4.408], [-0.004, 3.563, 4.404], [-1.263, 4.455, 4.408], [-3.775, 1.784, 5.665], [-6.299, 1.779, 5.667], [-2.518, 2.677, 5.662], [-5.04, 6.23, 5.663], [-1.263, 1.781, 5.663], [-0.006, 6.235, 5.665], [-6.301, 5.346, 5.662], [-2.524, 6.237, 5.666], [-5.038, 2.667, 5.663], [-3.78, 5.344, 5.66], [-1.265, 5.348, 5.663], [-7.557, 2.673, 5.662], [-3.781, 0.891, 6.924], [-2.524, 0.006, 6.928], [-7.557, 0.009, 6.922], [-3.776, 4.451, 6.921], [-1.265, 0.888, 6.92], [-6.295, 0.886, 6.927], [-5.033, 3.564, 6.924], [-6.291, 4.451, 6.923], [-2.516, 3.571, 6.924], [-1.255, 4.452, 6.925], [-5.037, 0.004, 6.925], [-7.55, 3.566, 6.926], [-5.04, 2.647, 8.145], [-5.042, 6.207, 8.147], [-1.263, 5.366, 8.152], [-3.779, 1.801, 8.156], [-6.3, 1.8, 8.153], [-3.782, 5.36, 8.151], [-2.522, 2.657, 8.151], [-0.006, 2.652, 8.153], [-2.524, 6.217, 8.16], [-1.266, 1.795, 8.152], [-6.301, 5.36, 8.153], [-7.556, 6.219, 8.155], [-3.785, 1.209, 9.079], [-1.272, 1.204, 9.07], [-3.783, 4.774, 9.078], [-7.555, 3.246, 9.076], [-6.303, 1.216, 9.082], [-2.521, 6.808, 9.078], [-7.558, 6.811, 9.073], [-2.531, 3.245, 9.077], [-6.298, 4.769, 9.077], [-5.03, 3.244, 9.078], [-5.045, 6.801, 9.082], [-1.26, 4.779, 9.089], [-1.292, 3.988, 11.148], [-5.068, 3.986, 11.103], [-5.068, 0.408, 11.116], [-7.017, 0.421, 12.219], [-3.12, 0.421, 12.22], [-3.178, 3.984, 12.303], [-6.959, 3.983, 12.302], [-1.292, 5.887, 12.258], [-1.292, 2.084, 12.256], [-5.068, 5.763, 12.39], [-5.068, 2.194, 12.375], [-3.17, 5.777, 13.813], [-6.966, 2.188, 13.808], [-3.171, 2.188, 13.808], [-6.967, 5.777, 13.812], [-5.068, 5.769, 15.115], [-1.292, 5.759, 15.118], [-5.069, 2.196, 15.111], [-1.292, 2.206, 15.114], [-3.178, 0.423, 15.21], [-6.958, 0.423, 15.209], [-3.167, 3.981, 15.187], [-6.97, 3.981, 15.187], [-1.292, 3.981, 16.547], [-5.068, 3.982, 16.547], [-1.291, 0.423, 16.547], [-5.068, 0.424, 16.547], [-3.166, 3.982, 17.907], [-6.969, 3.982, 17.908], [-3.178, 0.424, 17.886], [-6.958, 0.424, 17.886], [-1.291, 5.759, 17.977], [-5.068, 5.769, 17.981], [-1.291, 2.206, 17.98], [-5.068, 2.197, 17.984]]}}, {"contact_face": "(110)", "contact_strains_percent": [-6.5, -6.5], "area_angstrom2": 35.9, "formula": "C128H16Ni14Si28", "electron_barrier_eV": 4.87, "hole_barrier_eV": 0.43, "interface_energy_J_per_m2": 0.05, "k_mesh": [6, 6, 1], "largest_force_eV_per_angstrom": 0.146, "relaxation_settled": true, "thickest_mixed_layer_angstrom": 0.0, "contact_atoms": 42, "contact_atoms_over_3.6_angstrom_from_the_semiconductors": 42, "structure_from_the_learned_potential": {"lattice_angstrom": [[5.035, 3.561, 0.0], [-5.035, 3.561, 0.0], [-1.267, 1.752, 38.869]], "species": ["Si", "Si", "Si", "Si", "Ni", "Ni", "Ni", "Ni", "Si", "Si", "Si", "Si", "H", "H", "H", "H", "H", "H", "H", "H", "C", "C", "C", "C", "C", "C", "C", "C", "C", "C", "C", "C", "C", "C", "C", "C", "C", "C", "C", "C", "C", "C", "C", "C", "C", "C", "C", "C", "C", "C", "C", "C", "C", "C", "C", "C", "C", "C", "C", "C", "C", "C", "C", "C", "C", "C", "C", "C", "C", "C", "C", "C", "C", "C", "C", "C", "C", "C", "C", "C", "C", "C", "C", "C", "C", "C", "C", "C", "C", "C", "C", "C", "C", "C", "C", "C", "C", "C", "C", "C", "C", "C", "C", "C", "C", "C", "C", "C", "C", "C", "C", "C", "C", "C", "C", "C", "C", "C", "C", "C", "C", "C", "C", "C", "C", "C", "C", "C", "C", "C", "C", "C", "C", "C", "C", "C", "C", "C", "C", "C", "C", "C", "C", "C", "C", "C", "C", "C", "H", "H", "H", "H", "H", "H", "H", "H", "Si", "Si", "Si", "Si", "Ni", "Ni", "Ni", "Ni", "Si", "Si", "Si", "Si", "Si", "Si", "Si", "Si", "Ni", "Ni", "Si", "Si", "Si", "Si", "Ni", "Ni", "Si", "Si", "Si", "Si", "Ni", "Ni"], "cartesian_positions_angstrom": [[-0.048, 6.888, -15.374], [-0.048, 3.327, -15.374], [2.575, 3.327, -15.375], [-2.46, 3.327, -15.375], [1.264, 5.106, -15.525], [1.264, 1.545, -15.525], [3.781, 3.323, -13.474], [-1.255, 3.323, -13.474], [2.423, 5.104, -13.382], [-2.613, 5.104, -13.382], [0.1, 5.103, -13.384], [0.1, 1.542, -13.384], [-1.258, 4.776, -10.335], [2.522, 3.243, -10.33], [-1.253, 1.213, -10.334], [1.26, 1.205, -10.325], [-0.002, 3.241, -10.329], [-2.514, 3.242, -10.328], [-0.007, 6.8, -10.329], [1.256, 4.77, -10.328], [-1.265, 5.362, -9.411], [-1.26, 1.8, -9.411], [-0.001, 2.65, -9.409], [2.513, 2.65, -9.411], [1.257, 1.801, -9.409], [1.253, 5.362, -9.409], [-2.521, 2.648, -9.41], [-0.006, 6.209, -9.411], [-0.001, -0.001, -8.181], [2.518, 3.56, -8.182], [-2.519, 3.56, -8.18], [0.0, 3.562, -8.18], [-1.261, 4.446, -8.183], [-1.26, 0.886, -8.182], [1.259, 4.446, -8.182], [-3.778, 4.446, -8.183], [-0.001, 6.229, -6.921], [1.256, 5.336, -6.921], [-2.522, 2.668, -6.92], [2.518, 2.669, -6.922], [-1.259, 5.337, -6.92], [1.259, 1.778, -6.921], [-1.262, 1.778, -6.921], [-0.001, 2.667, -6.921], [-3.778, 4.447, -5.665], [-0.003, -0.004, -5.664], [-1.263, 0.89, -5.663], [1.258, 4.449, -5.662], [-1.26, 4.448, -5.662], [-2.519, 3.556, -5.664], [2.515, 3.556, -5.664], [0.0, 3.555, -5.665], [-0.001, 6.23, -4.405], [2.518, 2.668, -4.407], [-2.518, 2.668, -4.406], [1.259, 1.779, -4.41], [-1.258, 5.339, -4.406], [-0.001, 2.667, -4.406], [-1.26, 1.779, -4.406], [1.258, 5.34, -4.407], [-2.518, 3.561, -3.147], [1.259, 4.451, -3.147], [0.0, 0.0, -3.147], [-1.259, 4.451, -3.147], [0.0, 3.561, -3.147], [-1.259, 0.89, -3.147], [2.518, 3.561, -3.147], [1.259, 0.89, -3.147], [-1.259, 5.341, -1.888], [-2.518, 2.67, -1.888], [1.259, 1.78, -1.888], [0.0, 6.231, -1.888], [1.259, 5.341, -1.888], [0.0, 2.67, -1.888], [-1.259, 1.78, -1.888], [2.518, 2.67, -1.888], [0.0, 0.0, -0.629], [-1.259, 4.451, -0.629], [2.518, 3.561, -0.629], [1.259, 0.89, -0.629], [-2.518, 3.561, -0.629], [1.259, 4.451, -0.629], [0.0, 3.561, -0.629], [-1.259, 0.89, -0.629], [1.259, 1.78, 0.629], [0.0, 6.231, 0.629], [-1.259, 1.78, 0.629], [2.518, 2.67, 0.629], [-1.259, 5.341, 0.629], [-2.518, 2.67, 0.629], [1.259, 5.341, 0.629], [0.0, 2.67, 0.629], [2.518, 3.561, 1.888], [1.259, 0.89, 1.888], [0.0, 3.561, 1.888], [-1.259, 0.89, 1.888], [0.0, 0.0, 1.888], [-1.259, 4.451, 1.888], [-2.518, 3.561, 1.888], [1.259, 4.451, 1.888], [-1.259, 1.78, 3.147], [2.518, 2.67, 3.147], [1.259, 5.341, 3.147], [0.0, 2.67, 3.147], [1.259, 1.78, 3.147], [0.0, 6.231, 3.147], [-1.259, 5.341, 3.147], [-2.518, 2.67, 3.147], [0.0, 3.561, 4.405], [-0.0, -0.002, 4.407], [2.518, 3.559, 4.407], [-2.518, 3.56, 4.406], [-1.259, 4.449, 4.405], [-3.777, 4.45, 4.405], [1.26, 4.449, 4.406], [3.777, 4.45, 4.407], [0.002, 2.671, 5.661], [-1.259, 5.338, 5.662], [1.26, 5.339, 5.663], [-1.257, 1.778, 5.663], [-2.516, 2.671, 5.662], [1.26, 1.776, 5.664], [-0.001, 6.23, 5.663], [2.518, 2.668, 5.662], [-1.256, 4.453, 6.919], [1.261, 4.45, 6.919], [3.778, 4.45, 6.919], [1.262, 0.89, 6.921], [-2.514, 3.56, 6.92], [0.002, 3.559, 6.918], [0.003, -0.002, 6.919], [2.518, 3.558, 6.918], [-2.517, 2.667, 8.178], [-1.258, 5.344, 8.178], [0.0, 2.668, 8.178], [-1.258, 1.783, 8.178], [0.001, 6.227, 8.177], [1.26, 5.342, 8.177], [2.519, 2.667, 8.179], [1.26, 1.785, 8.178], [0.002, 0.021, 9.403], [0.003, 3.581, 9.406], [-1.258, 4.431, 9.406], [-2.516, 3.579, 9.405], [3.778, 4.431, 9.403], [2.518, 3.58, 9.404], [-3.773, 4.43, 9.403], [1.262, 4.432, 9.405], [-0.002, 2.983, 10.32], [0.006, 6.546, 10.318], [-2.516, 2.992, 10.329], [1.266, 5.022, 10.326], [2.513, 2.981, 10.32], [-1.265, 1.46, 10.324], [1.268, 1.465, 10.319], [-1.264, 5.028, 10.322], [-1.167, 3.308, 13.408], [3.87, 3.308, 13.408], [-3.879, 3.309, 13.406], [1.157, 3.309, 13.406], [2.514, 5.09, 13.501], [-2.522, 5.09, 13.501], [-0.004, 6.867, 15.552], [-0.004, 3.306, 15.552], [1.307, 1.526, 15.398], [1.308, 5.087, 15.398], [-1.315, 5.088, 15.399], [-1.315, 1.528, 15.398], [-1.214, 3.304, 17.456], [3.822, 3.304, 17.456], [-3.826, 3.304, 17.456], [1.209, 3.304, 17.456], [2.515, 5.083, 17.457], [-2.52, 5.083, 17.457], [1.312, 1.521, 19.446], [1.312, 5.081, 19.446], [-1.316, 1.522, 19.446], [-1.316, 5.082, 19.446], [-0.002, 6.861, 19.447], [-0.002, 3.3, 19.447], [-1.214, 3.299, 21.435], [3.822, 3.299, 21.435], [-3.827, 3.3, 21.436], [1.209, 3.3, 21.436], [2.515, 5.078, 21.438], [-2.52, 5.078, 21.438]]}, "structure_relaxed_in_r2scan": {"lattice_angstrom": [[5.035, 3.561, 0.0], [-5.035, 3.561, 0.0], [-1.266, 1.739, 38.937]], "species": ["Si", "Si", "Si", "Si", "Ni", "Ni", "Ni", "Ni", "Si", "Si", "Si", "Si", "H", "H", "H", "H", "H", "H", "H", "H", "C", "C", "C", "C", "C", "C", "C", "C", "C", "C", "C", "C", "C", "C", "C", "C", "C", "C", "C", "C", "C", "C", "C", "C", "C", "C", "C", "C", "C", "C", "C", "C", "C", "C", "C", "C", "C", "C", "C", "C", "C", "C", "C", "C", "C", "C", "C", "C", "C", "C", "C", "C", "C", "C", "C", "C", "C", "C", "C", "C", "C", "C", "C", "C", "C", "C", "C", "C", "C", "C", "C", "C", "C", "C", "C", "C", "C", "C", "C", "C", "C", "C", "C", "C", "C", "C", "C", "C", "C", "C", "C", "C", "C", "C", "C", "C", "C", "C", "C", "C", "C", "C", "C", "C", "C", "C", "C", "C", "C", "C", "C", "C", "C", "C", "C", "C", "C", "C", "C", "C", "C", "C", "C", "C", "C", "C", "C", "C", "H", "H", "H", "H", "H", "H", "H", "H", "Si", "Si", "Si", "Si", "Ni", "Ni", "Ni", "Ni", "Si", "Si", "Si", "Si", "Si", "Si", "Si", "Si", "Ni", "Ni", "Si", "Si", "Si", "Si", "Ni", "Ni", "Si", "Si", "Si", "Si", "Ni", "Ni"], "cartesian_positions_angstrom": [[-0.046, 6.914, -15.415], [-0.046, 3.353, -15.415], [2.572, 3.353, -15.415], [-2.464, 3.353, -15.415], [1.263, 5.133, -15.526], [1.263, 1.572, -15.526], [3.78, 3.354, -13.513], [-1.255, 3.354, -13.513], [2.419, 5.134, -13.368], [-2.617, 5.134, -13.368], [0.107, 5.135, -13.368], [0.107, 1.574, -13.368], [-1.258, 4.763, -10.333], [2.523, 3.238, -10.33], [-1.257, 1.202, -10.328], [1.261, 1.197, -10.326], [-0.001, 3.239, -10.329], [-2.514, 3.241, -10.327], [-0.004, 6.798, -10.329], [1.259, 4.758, -10.325], [-1.261, 5.355, -9.415], [-1.26, 1.797, -9.412], [0.0, 2.646, -9.412], [2.518, 2.646, -9.413], [1.26, 1.796, -9.413], [1.257, 5.356, -9.412], [-2.52, 2.646, -9.411], [-0.002, 6.206, -9.412], [-0.0, 0.001, -8.184], [2.516, 3.561, -8.185], [-2.519, 3.562, -8.183], [-0.001, 3.562, -8.183], [-1.26, 4.446, -8.182], [-1.26, 0.884, -8.181], [1.257, 4.446, -8.181], [-3.777, 4.446, -8.184], [-0.0, 6.228, -6.923], [1.259, 5.338, -6.919], [-2.518, 2.667, -6.922], [2.519, 2.668, -6.923], [-1.258, 5.338, -6.919], [1.261, 1.776, -6.921], [-1.258, 1.779, -6.922], [0.002, 2.666, -6.923], [-3.776, 4.446, -5.664], [-0.0, -0.003, -5.664], [-1.259, 0.887, -5.664], [1.259, 4.447, -5.661], [-1.259, 4.447, -5.661], [-2.517, 3.558, -5.664], [2.517, 3.558, -5.664], [0.001, 3.558, -5.664], [0.001, 6.229, -4.404], [2.517, 2.668, -4.405], [-2.517, 2.669, -4.405], [1.258, 1.78, -4.407], [-1.258, 5.342, -4.404], [-0.001, 2.668, -4.404], [-1.26, 1.78, -4.406], [1.26, 5.341, -4.406], [-2.518, 3.561, -3.147], [1.259, 4.451, -3.147], [0.0, 0.0, -3.147], [-1.259, 4.451, -3.147], [0.0, 3.561, -3.147], [-1.259, 0.89, -3.147], [2.518, 3.561, -3.147], [1.259, 0.89, -3.147], [-1.259, 5.341, -1.888], [-2.518, 2.67, -1.888], [1.259, 1.78, -1.888], [0.0, 6.231, -1.888], [1.259, 5.341, -1.888], [0.0, 2.67, -1.888], [-1.259, 1.78, -1.888], [2.518, 2.67, -1.888], [0.0, 0.0, -0.629], [-1.259, 4.451, -0.629], [2.518, 3.561, -0.629], [1.259, 0.89, -0.629], [-2.518, 3.561, -0.629], [1.259, 4.451, -0.629], [0.0, 3.561, -0.629], [-1.259, 0.89, -0.629], [1.259, 1.78, 0.629], [0.0, 6.231, 0.629], [-1.259, 1.78, 0.629], [2.518, 2.67, 0.629], [-1.259, 5.341, 0.629], [-2.518, 2.67, 0.629], [1.259, 5.341, 0.629], [0.0, 2.67, 0.629], [2.518, 3.561, 1.888], [1.259, 0.89, 1.888], [0.0, 3.561, 1.888], [-1.259, 0.89, 1.888], [0.0, 0.0, 1.888], [-1.259, 4.451, 1.888], [-2.518, 3.561, 1.888], [1.259, 4.451, 1.888], [-1.259, 1.78, 3.147], [2.518, 2.67, 3.147], [1.259, 5.341, 3.147], [0.0, 2.67, 3.147], [1.259, 1.78, 3.147], [0.0, 6.231, 3.147], [-1.259, 5.341, 3.147], [-2.518, 2.67, 3.147], [-0.001, 3.561, 4.404], [0.0, 0.0, 4.406], [2.518, 3.56, 4.406], [-2.518, 3.561, 4.405], [-1.259, 4.45, 4.406], [-3.777, 4.45, 4.405], [1.259, 4.449, 4.405], [3.776, 4.45, 4.405], [-0.001, 2.67, 5.663], [-1.259, 5.341, 5.664], [1.259, 5.34, 5.664], [-1.26, 1.78, 5.664], [-2.518, 2.67, 5.664], [1.258, 1.779, 5.664], [-0.0, 6.23, 5.665], [2.518, 2.669, 5.665], [-1.259, 4.452, 6.923], [1.258, 4.449, 6.923], [3.776, 4.45, 6.922], [1.258, 0.889, 6.923], [-2.517, 3.561, 6.921], [-0.001, 3.56, 6.921], [-0.0, -0.0, 6.923], [2.516, 3.559, 6.923], [-2.52, 2.665, 8.18], [-1.261, 5.343, 8.186], [-0.001, 2.667, 8.181], [-1.259, 1.785, 8.182], [-0.003, 6.227, 8.183], [1.255, 5.345, 8.182], [2.515, 2.666, 8.185], [1.256, 1.782, 8.184], [-0.004, 0.02, 9.41], [-0.003, 3.578, 9.41], [-1.262, 4.428, 9.413], [-2.52, 3.575, 9.413], [3.774, 4.433, 9.412], [2.516, 3.581, 9.413], [-3.778, 4.428, 9.412], [1.255, 4.431, 9.411], [-0.003, 2.978, 10.322], [-0.005, 6.545, 10.324], [-2.52, 2.98, 10.329], [1.256, 5.025, 10.327], [2.513, 2.984, 10.327], [-1.264, 1.465, 10.329], [1.258, 1.459, 10.33], [-1.265, 5.022, 10.329], [-1.16, 3.319, 13.352], [3.876, 3.319, 13.352], [-3.883, 3.319, 13.352], [1.153, 3.319, 13.352], [2.514, 5.099, 13.496], [-2.521, 5.099, 13.496], [-0.003, 6.877, 15.508], [-0.003, 3.317, 15.508], [1.305, 1.536, 15.398], [1.306, 5.097, 15.398], [-1.312, 5.097, 15.398], [-1.312, 1.536, 15.398], [-1.208, 3.314, 17.451], [3.828, 3.314, 17.451], [-3.834, 3.314, 17.451], [1.201, 3.314, 17.451], [2.514, 5.095, 17.467], [-2.521, 5.095, 17.467], [1.314, 1.532, 19.459], [1.314, 5.093, 19.459], [-1.32, 1.532, 19.459], [-1.32, 5.093, 19.459], [-0.003, 6.873, 19.459], [-0.003, 3.312, 19.459], [-1.207, 3.311, 21.467], [3.828, 3.311, 21.467], [-3.834, 3.311, 21.467], [1.201, 3.311, 21.467], [2.515, 5.092, 21.451], [-2.521, 5.092, 21.451]]}}], "notes_on_the_results": {"notes": ["at hole barriers under 0.59 eV the Fermi level is inside r²SCAN's own valence band, whose holes may hold the barrier up", "the search could add or remove atoms at the chemical potentials given, as if from a reservoir, and the interface energy includes what that gained; had the two crystals been their only source, with pure elements left over, the same cells would give 0.39 J/m², or less if those elements reacted in turn"]}, "run_times": ["structure search with the learned potential PET-MAD, 5 runs (186 to 267 atoms): 1,397 to 2,443 s each on 16 vCPUs (AMD EPYC).", "r²SCAN relaxation in our DFT code, 4 runs (186 to 230 atoms): 106 to 294 s each on 16 vCPUs (AMD EPYC, Intel Xeon).", "r²SCAN single point in our DFT code, 4 runs (186 to 230 atoms): 410 to 662 s each on 16 vCPUs (AMD EPYC, Intel Xeon)."]}